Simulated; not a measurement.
{"conductor": "Cu (fcc)", "boundary": "Σ3 (111)[1-10] symmetric tilt boundary (the coherent twin)", "disorientation_deg": 60.0, "guest": "H", "series": ["The resistance that guests add to the Σ3 (111)[1-10] symmetric tilt boundary of Cu (fcc)", "The resistance that H adds to conductors' grain boundaries"], "method": "Landauer transmission at zero bias between two semi-infinite perfect crystals, from plane-wave PAW DFT in our DFT code, in r²SCAN, PBEsol and LAK (the meta-GGA of Lebeda, Aschebrock and Kümmel), all on one structure. The junction's potential comes from a slab of 70 atoms, with about 15 Å or more of each crystal, k-points that span 38 Å or more, a Gaussian smearing of 0.1 eV and no search for lower electronic states. Each crystal's potential comes from a bulk run of its own. The plane waves fade out smoothly around 510 eV in r²SCAN, 480 eV in PBEsol and 570 eV in LAK. The conductance per area, G, is averaged over the electrons' energies at 300 K, with the atoms at rest, and is summed over 2,607 inequivalent k-points in r²SCAN, which the program refined. With G₁ and G₂ the perfect crystals' ballistic conductances, the specific resistance is 1/G − (1/G₁ + 1/G₂)/2, a formula that takes the arriving electrons' directions to be randomised. 1 fΩ m² is 10⁻¹⁵ Ω m². Those sizes and methods are of the cell with 6.02 guests per nm². The clean boundary has the same cutoffs, in its own repeat.", "structure_found_by": "The clean boundary is flat, ordered and at 0 K. 3,379 trials on interatomic potentials, ranked by the learned potential PET-MAD, proposed its forms. r²SCAN relaxed the best in a periodic bicrystal, whose boundaries are about 12 Å apart, and this is the lowest that ended soundly, or the simplest that ties with it. It was then set between two perfect crystals at r²SCAN's lattice, which were held at the offset of that bicrystal's grains, and r²SCAN relaxed the 19 Å between them again, in a slab with about 7 Å or more of each. At 1.51 guests per nm², a learned potential proposed the guest's sites, r²SCAN relaxed 6 of them, and the lowest sound one was taken. Each denser cell starts from that site in a smaller repeat, with no new search, so it needn't be the lowest form at its coverage, and whether it would form wasn't calculated. Every cell was relaxed as a bicrystal with guests at one of its two boundaries, whose grains could part and slide, and then between perfect crystals as the clean one was. The guests are an ordered array, and not a random one. The dilute guest had no moment over 0.1 μB, so no cell has spin.", "tests": "On 15 ordered grain boundaries in 11 conductors, 25 Å of each crystal in the slab changed the resistance by at most 0.5%. Relaxing a region about 10 Å thicker around each of those boundaries changed its resistance by at most 2%. As a second code, SIESTA with TBtrans repeated 200 of our smaller ordered boundaries in PBEsol, on the same structures and by the same formula. Of those, 95 had a guest, and 183 were drawn at random. It gave no result on 2 more. Our DFT code's whole resistance differed from SIESTA's by a median 1.3%, and by at most 20%. In seven null tests, in which the guest was the host's own atom in a shaken supercell, the resistance came within 1.5% of the clean boundary's, and our margin for a real change is twice that. Without the refined run, what the guests add in the main method moved by a median 0.2% of the clean boundary's resistance, and by at most 3%, in 51 cells of 19 cases. A null test at copper's coherent twin was then 3.6% off, so without that run the margin is 7% at a boundary that reflects under a tenth.", "lab_check": "We found no usable measurement of what a known amount of an impurity adds to a boundary's resistance. On elemental metals' clean boundaries this method missed its lab check, as in earlier studies, since real polycrystals resisted up to several times as much.", "the_dilute_site": {"about": "In r²SCAN, PBEsol and RPBE, on r²SCAN's structures, scaled to each method's lattice, at a fixed length and at 0 K. A negative energy favours the boundary over the guest's lowest site in the bulk. In 20 tests, twice the area moved such an energy by about 0.04 eV on average (3 to 6% of the mean size), and by 0.2 eV at most. The lab check above isn't of these energies.", "sort": "an added atom", "distance_from_the_boundary's_plane_A": 1.02, "segregation_energy_eV": {"r²SCAN": -0.01, "PBEsol": -0.01, "RPBE": 0.0}}, "by_coverage": [{"guests_per_nm2": 1.51, "guests'_spacing_along_their_rows_and_between_those_A": [8.8, 7.6], "doubts": ["Some of these results are doubtful; see the notes after them."], "results": {"r²SCAN": {"specific_resistance_fOhm_m2": 0.053, "conductance_per_fOhm_m2": 1.053, "perfect_crystal's_ballistic_conductance_per_fOhm_m2": 1.12, "percent_of_channels_reflected": 5.58, "program's_estimate_of_the_k_sum's_error_in_the_conductance_percent": 0.5}, "PBEsol": {"specific_resistance_fOhm_m2": 0.0511, "conductance_per_fOhm_m2": 1.054, "perfect_crystal's_ballistic_conductance_per_fOhm_m2": 1.11, "percent_of_channels_reflected": 5.39, "program's_estimate_of_the_k_sum's_error_in_the_conductance_percent": 0.6}, "LAK": {"specific_resistance_fOhm_m2": 0.0561, "conductance_per_fOhm_m2": 1.05, "perfect_crystal's_ballistic_conductance_per_fOhm_m2": 1.12, "percent_of_channels_reflected": 5.89, "program's_estimate_of_the_k_sum's_error_in_the_conductance_percent": 0.5}}, "clean_boundary's_specific_resistance_fOhm_m2": {"r²SCAN": 0.0251, "PBEsol": 0.0267, "LAK": 0.0257}, "added_resistance_fOhm_m2": {"r²SCAN": 0.0279, "PBEsol": 0.0245, "LAK": 0.0304}, "added_as_percent_of_the_clean": {"r²SCAN": 111, "PBEsol": 92, "LAK": 119}, "agreement": "All 3 methods with a value have it raise the resistance, by 92% to 119%.", "in_r²SCAN": {"guest's_neighbours_within_1.25_times_its_shortest_bonds_A": {"Cu": [1.82, 1.82, 1.82, 1.83, 1.83, 1.83]}, "widening_over_the_clean_boundary_A": 0.02, "grains'_slide_from_the_start_A": 0.0, "largest_change_in_a_distance_under_3.5_A_from_the_start_A": 0.01, "guest's_Bader_charge_e": -0.28}, "notes_on_the_results": {"doubts": ["In r²SCAN and PBEsol and LAK this cell or the clean one lacks the second, refined self-consistent run, so their difference is less sure."]}}, {"guests_per_nm2": 3.01, "guests'_spacing_along_their_rows_and_between_those_A": [5.1, 6.6], "doubts": ["Some of these results are doubtful; see the notes after them."], "results": {"r²SCAN": {"specific_resistance_fOhm_m2": 0.0843, "conductance_per_fOhm_m2": 1.02, "perfect_crystal's_ballistic_conductance_per_fOhm_m2": 1.12, "percent_of_channels_reflected": 8.6, "program's_estimate_of_the_k_sum's_error_in_the_conductance_percent": 0.2}, "PBEsol": {"specific_resistance_fOhm_m2": 0.0789, "conductance_per_fOhm_m2": 1.024, "perfect_crystal's_ballistic_conductance_per_fOhm_m2": 1.11, "percent_of_channels_reflected": 8.08, "program's_estimate_of_the_k_sum's_error_in_the_conductance_percent": 0.2}, "LAK": {"specific_resistance_fOhm_m2": 0.0896, "conductance_per_fOhm_m2": 1.014, "perfect_crystal's_ballistic_conductance_per_fOhm_m2": 1.12, "percent_of_channels_reflected": 9.08, "program's_estimate_of_the_k_sum's_error_in_the_conductance_percent": 0.3}}, "clean_boundary's_specific_resistance_fOhm_m2": {"r²SCAN": 0.0251, "PBEsol": 0.0267, "LAK": 0.0257}, "added_resistance_fOhm_m2": {"r²SCAN": 0.0592, "PBEsol": 0.0522, "LAK": 0.0639}, "added_as_percent_of_the_clean": {"r²SCAN": 235, "PBEsol": 196, "LAK": 249}, "agreement": "All 3 methods with a value have it raise the resistance, by 196% to 249%.", "in_r²SCAN": {"guest's_neighbours_within_1.25_times_its_shortest_bonds_A": {"Cu": [1.82, 1.82, 1.82, 1.83, 1.83, 1.84]}, "widening_over_the_clean_boundary_A": 0.04, "grains'_slide_from_the_start_A": 0.01, "largest_change_in_a_distance_under_3.5_A_from_the_start_A": 0.07, "guest's_Bader_charge_e": -0.28}, "notes_on_the_results": {"doubts": ["In r²SCAN and PBEsol and LAK this cell or the clean one lacks the second, refined self-consistent run, so their difference is less sure."]}}, {"guests_per_nm2": 6.02, "guests'_spacing_along_their_rows_and_between_those_A": [4.4, 3.8], "doubts": ["Some of these results are doubtful; see the notes after them."], "results": {"r²SCAN": {"specific_resistance_fOhm_m2": 0.118, "conductance_per_fOhm_m2": 0.9863, "perfect_crystal's_ballistic_conductance_per_fOhm_m2": 1.12, "percent_of_channels_reflected": 11.6, "program's_estimate_of_the_k_sum's_error_in_the_conductance_percent": 0.1}, "PBEsol": {"specific_resistance_fOhm_m2": 0.111, "conductance_per_fOhm_m2": 0.9917, "perfect_crystal's_ballistic_conductance_per_fOhm_m2": 1.11, "percent_of_channels_reflected": 11.0, "program's_estimate_of_the_k_sum's_error_in_the_conductance_percent": 0.1}, "LAK": {"specific_resistance_fOhm_m2": 0.122, "conductance_per_fOhm_m2": 0.9817, "perfect_crystal's_ballistic_conductance_per_fOhm_m2": 1.12, "percent_of_channels_reflected": 12.0, "program's_estimate_of_the_k_sum's_error_in_the_conductance_percent": 0.1}}, "clean_boundary's_specific_resistance_fOhm_m2": {"r²SCAN": 0.0251, "PBEsol": 0.0267, "LAK": 0.0257}, "added_resistance_fOhm_m2": {"r²SCAN": 0.0927, "PBEsol": 0.0847, "LAK": 0.0963}, "added_as_percent_of_the_clean": {"r²SCAN": 369, "PBEsol": 318, "LAK": 375}, "agreement": "All 3 methods with a value have it raise the resistance, by 318% to 375%.", "in_r²SCAN": {"guest's_neighbours_within_1.25_times_its_shortest_bonds_A": {"Cu": [1.83, 1.83, 1.83, 1.83, 1.83, 1.83]}, "widening_over_the_clean_boundary_A": 0.08, "grains'_slide_from_the_start_A": 0.0, "largest_change_in_a_distance_under_3.5_A_from_the_start_A": 0.08, "guest's_Bader_charge_e": -0.28}, "notes_on_the_results": {"doubts": ["In r²SCAN and PBEsol and LAK this cell or the clean one lacks the second, refined self-consistent run, so their difference is less sure."]}}], "the_boundary": {"about": "In r²SCAN, for the clean boundary in the periodic bicrystal. A bond joins atoms within 3.05 Å. An atom is disturbed if its neighbours lie, as a root mean square, over a tenth of the shortest bond from their places in either grain. So small an energy is sensitive to the k-points. ", "lattice_constants_A": [3.576, 3.576, 3.576], "energy_J_m2": 0.024, "excess_volume_A3_per_A2": 0.0, "repeat's_area_A2": 5.5, "the_boundary's_plane_is": "a mirror", "disturbed_atoms_per_nm2": 18.1, "net_bonds_missing_per_nm2": 0.0, "shortest_distances_A": {"bicrystal": {"Cu–Cu": 2.53}, "bulk": {"Cu–Cu": 2.53}}}, "structure_at_6.02_guests_per_nm2": {"guest's_place_among_the_atoms_between_counted_from_0": 12, "repeat_in_the_plane_A": [[3.7926, 2.1896, 0.0], [-3.7926, 2.1896, 0.0]], "lower_crystal": {"fills_the_heights_below_A": 3.087, "vectors_A": [[1.2642, -2.1896, 0.0], [2.5284, 0.0, 0.0], [1.2642, -0.7299, 2.0644]], "atoms_A": [["Cu", -0.011, 2.198, 6.183]]}, "atoms_between_A": [["Cu", -1.278, 2.931, 4.119], ["Cu", 1.252, 2.929, 4.119], ["Cu", -0.011, 0.741, 4.119], ["Cu", -0.015, 2.203, 6.181], ["Cu", -2.542, 2.2, 6.181], ["Cu", 2.517, 2.203, 6.181], ["Cu", 1.25, 1.474, 8.234], ["Cu", -0.015, 3.664, 8.252], ["Cu", -1.279, 1.474, 8.252], ["Cu", 1.249, 2.957, 10.312], ["Cu", -1.261, 2.925, 10.312], ["Cu", -0.034, 0.735, 10.312], ["H", 1.249, 1.475, 11.391], ["Cu", -0.037, 2.217, 12.459], ["Cu", -2.545, 2.182, 12.459], ["Cu", 2.533, 2.218, 12.459], ["Cu", 1.248, 2.937, 14.528], ["Cu", -1.278, 2.933, 14.528], ["Cu", -0.018, 0.743, 14.528], ["Cu", 1.249, 1.473, 16.585], ["Cu", -0.015, 3.663, 16.592], ["Cu", -1.279, 1.473, 16.592], ["Cu", -0.014, 2.201, 18.655], ["Cu", -2.543, 2.202, 18.654], ["Cu", 2.514, 2.201, 18.655], ["Cu", -1.277, 2.929, 20.716], ["Cu", -0.014, 0.74, 20.716], ["Cu", 1.251, 2.93, 20.716]], "upper_crystal": {"fills_the_heights_above_A": 21.748, "vectors_A": [[-1.2642, 2.1896, 0.0], [-2.5284, 0.0, 0.0], [-1.2642, 0.7299, 2.0644]], "atoms_A": [["Cu", -0.012, 2.198, 18.652]]}}, "notes_on_the_results": {"doubts": ["In r²SCAN the guest hardly binds to this boundary, if at all, so it wouldn't gather there. Its site lies 1.0 Å from the plane."]}, "run_times": ["r²SCAN relaxation between two leads, in our DFT code, 2 runs (15 to 46 atoms): 8 to 115 s each on 16 vCPUs (AMD EPYC).", "r²SCAN relaxation of a bicrystal and its third vector, in our DFT code, 2 runs (144 to 145 atoms): 10 to 11 s each on one H200.", "r²SCAN relaxation between two leads, in our DFT code, 2 runs (91 to 181 atoms): 13 to 20 s each on one H200.", "r²SCAN transmission in our DFT code, in which at least one calculation stopped for want of memory (277 atoms): 672 s on 32 vCPUs (AMD EPYC).", "r²SCAN transmission in our DFT code (277 atoms): 398 s on one H100.", "PBEsol transmission in our DFT code, in which at least one calculation stopped for want of memory (277 atoms): 526 s on 32 vCPUs (AMD EPYC).", "PBEsol transmission in our DFT code (277 atoms): 340 s on one H100.", "LAK transmission in our DFT code, in which at least one calculation stopped for want of memory (277 atoms): 2,060 s on 32 vCPUs (Intel Xeon).", "LAK transmission in our DFT code (277 atoms): 876 s on one H100.", "r²SCAN transmission in our DFT code, 2 runs (23 to 70 atoms): 35 to 2,073 s each on 16 vCPUs (AMD EPYC).", "PBEsol transmission in our DFT code, 2 runs (23 to 70 atoms): 65 to 1,896 s each on 16 vCPUs (AMD EPYC, Intel Xeon).", "LAK transmission in our DFT code, 2 runs (23 to 70 atoms): 79 to 1,595 s each on 16 vCPUs (AMD EPYC, Intel Xeon).", "r²SCAN relaxation of a bicrystal and its third vector, in our DFT code, 4 runs (36 to 73 atoms): 13 to 158 s each on 16 vCPUs (AMD EPYC).", "r²SCAN transmission in our DFT code (139 atoms): 2,620 s on 32 vCPUs (AMD EPYC).", "PBEsol transmission in our DFT code (139 atoms): 2,707 s on 32 vCPUs (AMD EPYC).", "LAK transmission in our DFT code (139 atoms): 7,714 s on 32 vCPUs (Intel Xeon)."]}